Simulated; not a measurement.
{"formula": "Li2Pb(OH)6", "space_group": "P2_1/c", "property": "refractive index and optical absorption", "method": {"name": "r²SCAN by independent particles, moved to HSE06's gap, without excitons, local fields, phonons or spin–orbit coupling", "program": "dft", "known_error": "In our tests on 54 crystals with direct gaps over 1.2 eV, it missed the refractive index measured below the gap by 3% on average, while Abbe numbers were about a quarter too high, and absorption near the edge was often only half the measured."}, "notes": ["If p, d or f levels of Pb form a band edge, spin–orbit coupling mixes them, which can brighten a weak or forbidden transition, though not one that parity forbids, and can shrink the spread between polarisations.", "The remaining notes are on the crystal's structure and ground state.", "The gap in r²SCAN is typically 20 to 30% too narrow, by our tests."], "values": {"refractive_index_at_long_wavelengths": 1.7, "electronic_permittivity": 2.89, "refractive_index_at_589_nm": 1.73, "refractive_index_at_589_nm_by_polarisation": {"nearly perpendicular to the ab plane": 1.71, "along b": 1.72, "at 6° from a": 1.76}, "birefringence_at_long_wavelengths": 0.044, "birefringence_at_589_nm": 0.049, "abbe_number": 31, "onset_of_direct_absorption_at_1_per_μm_eV": 4.52, "onset_above_band_gap_eV": 0.33, "onset_of_direct_absorption_at_10_per_μm_eV": 4.91, "direct_absorption_at_589_nm_per_μm": 0, "efficiency_of_an_ideal_solar_cell_0.5_μm_thick_by_direct_absorption_percent": 0.0}, "structure": {"cell": {"a": 5.28, "b": 5.538, "c": 10.055, "beta": 114.27}, "sites": [["Li", "4e", 0.4425, 0.255, 0.3455], ["Pb", "2a", 0, 0, 0], ["O", "4e", 0.0924, 0.2468, 0.3621], ["O", "4e", 0.2522, 0.7257, 0.9523], ["O", "4e", 0.4047, 0.0831, 0.1721], ["H", "4e", 0.0568, 0.7509, 0.7355], ["H", "4e", 0.1676, 0.5647, 0.9297], ["H", "4e", 0.4948, 0.6758, 0.3741]], "relaxed_in": "r²SCAN", "starting_structure": "a guess, made by putting other elements into another crystal's structure, and relaxing or resizing it with learned potentials"}, "ground_state": {"method": "r²SCAN", "program": "dft", "energy_above_hull_meV_per_atom": 0, "magnetic_order": "none"}, "notes_on_the_results": {"notes": ["Every transition is moved up by 1.08 eV, which makes the least direct gap 4.24 eV, as in HSE06. The band gap in HSE06 is 4.19 eV, and without phonons nothing is absorbed between the two.", "The transition across r²SCAN's least direct gap, at Γ, is forbidden or nearly so: its Kane energy 2|p|²/m is under 0.01 eV. The first transition at that point whose mean Kane energy is 1 eV or more lies 0.32 eV higher.", "Some polarisation reaches 1 per μm at 4.45 eV, and at 4.70 eV all of them do, a spread of 0.25 eV. The first polarisation lies along b and the last at 40° from a, 90° apart.", "Up to 11 eV, the mean ε₂, smoothed by 0.1 eV, has peaks of 2.1 at 5.7 eV, 3.3 at 7.1 eV, 2.3 at 9.0 eV and 2.6 at 10.1 eV.", "The onsets share the error of HSE06's gap. In our tests on crystals other than halides to which it gave 4 to 6 eV, HSE06 missed 14 measured band gaps by 0.4 eV on average, nearly always too narrow, and 28 edges of absorption by as much, either way."]}, "run_times": {"this_property": ["HSE06 single point with band energies (30 atoms, 24 k-points, bands at 5 k-points): 18 s on 16 vCPUs (Intel Xeon).", "r²SCAN single point with independent-particle optics (30 atoms, 75 k-points, 131 bands, k·p interpolation between the k-points): 20 s on 16 vCPUs (Intel Xeon).", "r²SCAN single point with independent-particle optics (30 atoms, 75 k-points, 1 k-point for the optics, 42 empty bands): 6 s on 16 vCPUs (AMD EPYC).", "Together these used 12 vCPU-minutes."]}}